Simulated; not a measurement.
{"formula": "SrMgSn3", "space_group": "I-4m2", "property": "optical response and colour of a metal", "method": {"name": "r²SCAN", "program": "dft", "known_error": "In our tests on 21 metals, its reflectance near 633 nm missed the measured one by 4 percentage points in the median, but by 19 to 28 in copper, TiN and AuAl₂, and in an earlier test by 38 in VN."}, "notes": ["The spectrum is that of independent particles, without local fields or spin–orbit coupling. The free electrons' damping isn't calculated, but taken as 0.1 eV. The transitions between bands are smeared by 0.1 eV, and their lifetimes, which would smooth peaks and dips, are left out.", "A reflectance is a flat surface's at normal incidence, and the colour is that of its mirror reflection in daylight. They and ε are means over polarisations. The film is free-standing and has that mean ε, and the sunlight is AM1.5G. The sphere is far smaller than the wavelength, and a value for a range is a mean over photon energy.", "The lowest plasmon is taken as the first energy at which ε₁ rises through zero with an ε₂ under 2, or under 5 if that zero is sharp. The strongest peak of energy loss can lie far higher. Over 8 eV ε₁ often grazes zero, so the plasmon can be many eV wide, and another zero could have counted. Its energy hasn't been tested against measurement.", "The remaining notes are on the crystal's structure and ground state.", "r²SCAN puts grey tin, the reference for Sn, about 0.1 eV per atom too far below white tin, the metal (against the real difference in Mehl et al., arXiv:2010.07168). So a metal's formation energy can be about 0.1 eV too high for each Sn atom, as our fit to measured intermetallics also finds, with a wide scatter. That changes its energy above the hull only where elemental Sn is a competing phase."], "structure": {"cell": {"a": 4.622, "c": 13.95}, "sites": [["Sr", "2a", 0, 0, 0], ["Mg", "2c", 0, 0.5, 0.25], ["Sn", "2d", 0, 0.5, 0.75], ["Sn", "4e", 0, 0, 0.391]], "relaxed_in": "r²SCAN", "starting_structure": "a calculated one from the Alexandria database"}, "values": {"unscreened_plasma_energy_of_free_electrons_eV": 3.47, "least_unscreened_plasma_energy_over_polarisations_eV": 2.87, "polarisation_of_plasmon_and_onset": "along c", "lowest_plasmon_eV": 11.84, "interband_onset_eV": null, "reflectance_percent": {"450 nm": 63, "550 nm": 60, "633 nm": 53, "650 nm": 53}, "permittivity_at_633_nm": {"ε1": 2.8, "ε2": 25}, "interband_ε2": {"0.5 eV": 19, "0.75 eV": 31, "1 eV": 31, "1.25 eV": 29, "1.5 eV": 31, "2 eV": 24, "3 eV": 20, "5 eV": 4.4}, "colour_CIELAB": {"L*": 81, "a*": -3, "b*": -4, "C*": 5}, "sunlight_absorbed_by_an_opaque_piece_percent": 43, "daylight_through_a_10_nm_film_percent": 17, "width_of_hyperbolic_range_eV": 0.0, "absorption_of_a_small_sphere_in_water_um2_per_um3": {"400 to 700 nm": 8.9, "700 to 1350 nm": 4.1}, "mean_interband_ε2_from_800_to_2500_nm": 29}, "ground_state": {"method": "r²SCAN", "program": "dft", "energy_above_hull_meV_per_atom": 104, "magnetic_order": "none"}, "notes_on_the_results": {"notes": ["The free electrons' plasma energy is 3.47 eV (2.9 across c and 4.4 along c). The plasmon is given for light polarised along c, where the crystal conducts best. That polarisation's ε₁ first rises through zero at 0.55 eV, but with an ε₂ of 41 that is too damped to count as a plasmon. The lowest zero that is sharp, or has little loss, is the plasmon at 11.84 eV.", "Up to 8 eV, the mean ε₂ of the transitions between bands has a local peak of 36 at 0.9 eV. For light polarised along c, the ε₂ of the transitions between bands is already over 1 at 0.3 eV, the lowest energy that is looked at, so no onset is given. A clear window, in which it stays under 1 just above the plasmon, is looked for only where the plasmon lies under 5 eV.", "At 633 nm, by axis, ε is 12 + 15i across c and −16 + 44i along c. Depending on the polarisation, it reflects 44% across c and 72% along c, a contrast of 28 points.", "The absorption of a small sphere of it in water has no strong, clear peak between 0.5 and 5 eV, but rises to 86 μm² per μm³ by 5 eV. The sphere's plasmon needs ε₁ near −3.5 and a small ε₂.", "From 1.42 eV to 2.94 eV, ε₁ is negative for one polarisation and positive for another, and that is the widest of several such stretches. But to count as hyperbolic it has to be larger in size than ε₂ in both, and no such range is 0.05 eV wide. Within that stretch it comes nearest at 2.20 eV, where ε is 16 + 21i across c and −24 + 33i along c."]}, "run_times": {"this_property": ["r²SCAN single point with independent-particle optics (5 atoms, 400 k-points, 200-point k-mesh for the optics, 78 bands, k·p interpolation between the k-points): 42 s on 4 vCPUs (AMD EPYC)."]}}